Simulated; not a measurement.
{"formula": "VSi2", "space_group": "P6_222", "property": "a calculation that gave no result", "of": {"calculation": "the phonons' Boltzmann equation", "settings": {"functional": "r2SCAN", "temperature": 300, "grain": 100}}, "method": {"name": "the phonons' Boltzmann equation, for the crystal as relaxed in r²SCAN", "program": "dft"}, "caution": "The crystal's structure or ground state is in some doubt; see the notes after the results.", "structure": {"cell": {"a": 4.53, "c": 6.325}, "sites": [["V", "3c", 0.5, 0, 0], ["Si", "6i", 0.1626, 0.3252, 0]], "relaxed_in": "r²SCAN", "starting_structure": "a calculated one from the Materials Project"}, "ground_state": {"method": "r²SCAN", "program": "dft", "energy_above_hull_meV_per_atom": 0, "magnetic_order": "ferromagnetic", "kind_of_order_is_decided_in_this_method": false}, "notes_on_the_results": {"notes": ["The conductivity isn't settled, since in 2 of the first 2 pairs of displaced supercells the electrons settled with other magnetic moments than the crystal's at rest. The supercells have other k-points and another smearing than the ground state, which can change a metal's moments too.", "The remaining notes are on the crystal's structure and ground state.", "The magnetic order is undecided, since the lowest states are too close to rank with confidence. DFT often gives a metal weak moments that the real one lacks, so this one's may not be real."]}, "run_times": {"this_calculation": ["Drawing of randomly displaced supercells: 1 s on 4 vCPUs (AMD EPYC).", "r²SCAN single point, 4 runs (48 k-points, spin-polarised): from 21 s (27 atoms) to 76 s (45 atoms) on 16 vCPUs (AMD EPYC), summing to 3.0 min.", "Together these used 48 vCPU-minutes."]}}